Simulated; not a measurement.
{"formula": "Sr2Pt2ZnAl", "space_group": "Ibam", "property": "plasma frequency and Fermi velocity", "method": {"name": "r²SCAN", "program": "The DFT code and BoltzTraP2 26.3.1", "known_error": "In our tests on 28 metals, its plasma frequencies missed the measured ones by 13% in the median and were mostly too high, most of all in the magnets Fe and FeSn, at 1.7 and 2.6 times the measured."}, "notes": ["BoltzTraP2 interpolated the bands from 980 irreducible k-points. The sums over the Fermi surface are at 300 K, without spin–orbit coupling. The plasma frequency is Drude's, unscreened. All electrons are taken to have one mean free path λ, which isn't calculated. Correlations that make electrons heavier are left out."], "values": {"plasma_frequency_eV": 4.02, "rms_fermi_velocity_1e5_m_per_s": 5.7, "resistivity_times_mean_free_path_1e-16_ohm_m2": 18.5, "lowest_plasma_frequency_eV": 1.84, "highest_plasma_frequency_eV": 4.8, "resistivity_times_mean_free_path_along_best_axis_1e-16_ohm_m2": 13.1, "resistivity_times_mean_free_path_along_worst_axis_1e-16_ohm_m2": 72.2}, "structure": {"cell": {"a": 6.186, "b": 14.471, "c": 6.206}, "sites": [["Sr", "8j", 0.2425, 0.1706, 0], ["Pt", "8j", 0.2365, 0.4074, 0], ["Zn", "4a", 0, 0, 0.25], ["Al", "4b", 0.5, 0, 0.25]], "relaxed_in": "r²SCAN", "starting_structure": "a calculated one from the Alexandria database"}, "ground_state": {"method": "r²SCAN", "program": "dft", "energy_above_hull_meV_per_atom": 14, "magnetic_order": "none"}, "notes_on_the_results": {"notes": ["The plasma frequency is 4.80 eV along a, 4.70 along c and 1.84 along b, with a root mean square of 4.02. On their own k-mesh, these sums have 0.44 states per eV and atom at the Fermi level.", "The resistivity times λ is 13.1 × 10⁻¹⁶ Ω m² along a, 13.8 along c and 72.2 along b, with a harmonic mean of 18.5."]}, "run_times": {"this_property": ["r²SCAN single point with band energies, 7 runs (12 atoms, 160 k-points): from 10 s (bands at 54 k-points) to 38 s (bands at 980 k-points) on 16 vCPUs (AMD EPYC), summing to 3.0 min.", "BoltzTraP2, band interpolation and Boltzmann transport, 4 runs (12 atoms, 5 bands): from 3 s (54 irreducible k-points) to 7 s (980 irreducible k-points) on 4 vCPUs (AMD EPYC), summing to 17 s.", "Together these used 48 vCPU-minutes."]}}